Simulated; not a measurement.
{"formula": "AgFe2Br6Cl2", "space_group": "P-1", "property": "electric field gradients and quadrupole couplings", "method": {"name": "r²SCAN+U+rVV10 (U = 2.5 eV on Fe)", "program": "dft", "known_error": "In our tests on 74 crystals, none a known magnet or with a U, 83 quadrupole couplings lay typically 10% from the measured ones, but small ones can be far off, and in four salts with nearly degenerate d orbitals Fe's Mössbauer splittings were mostly 1.6 to 3 times too large."}, "notes": ["The gradients are for atoms at rest. Vzz is the tensor's principal value of largest size. A coupling is the size of eQVzz/h, for the isotope's tabulated quadrupole moment Q (Stone, IAEA, INDC(NDS)-0833, 2021). A site's number counts its element's sites in the structure's order.", "The gradients are those of the magnetic state, whose order, uneven filling of the orbitals or slight distortion can give a site a gradient or an asymmetry that the structure's symmetry forbids. Where it makes a site's atoms differ, the largest is given. An NQR line leaves out the hyperfine field of that order, which would split it.", "The remaining notes are on the crystal's structure and ground state.", "In our tests on five chlorides and bromides, the gap in r²SCAN with a U was up to 1.5 eV too narrow.", "r²SCAN+U+rVV10 can choose the wrong magnetic order, or give one to a crystal that really has none."], "caution": "Some of these results are doubtful; see the notes after them.", "structure": {"cell": {"a": 6.473, "b": 6.572, "c": 9.179, "alpha": 92.19, "beta": 92.48, "gamma": 117.09}, "sites": [["Ag", "1a", 0, 0, 0], ["Fe", "2i", 0.3404, 0.677, 0.7361], ["Br", "2i", 0.0054, 0.3246, 0.1776], ["Br", "2i", 0.3247, 0.9795, 0.1699], ["Br", "2i", 0.3428, 0.3451, 0.8146], ["Cl", "2i", 0.326, 0.6843, 0.5028]], "relaxed_in": "r²SCAN+U+rVV10 (U = 2.5 eV on Fe)", "starting_structure": "a calculated one from the Alexandria database"}, "values": {"sites": {"Ag": {"Vzz_1e21_V_per_m2": -6.6, "asymmetry": 0.06}, "Fe": {"Vzz_1e21_V_per_m2": -5.25, "asymmetry": 0.55}, "Br1": {"Vzz_1e21_V_per_m2": 32.4, "asymmetry": 0.77, "isotope": "79Br", "quadrupole_coupling_size_MHz": 242, "highest_NQR_line_MHz": 132}, "Br2": {"Vzz_1e21_V_per_m2": 30.5, "asymmetry": 0.86, "isotope": "79Br", "quadrupole_coupling_size_MHz": 228, "highest_NQR_line_MHz": 127}, "Br3": {"Vzz_1e21_V_per_m2": 22.9, "asymmetry": 0.38, "isotope": "79Br", "quadrupole_coupling_size_MHz": 171, "highest_NQR_line_MHz": 87.6}, "Cl": {"Vzz_1e21_V_per_m2": 10.2, "asymmetry": 0.04, "Vzz_axis": "along c (towards a neighbouring Fe)", "isotope": "35Cl", "quadrupole_coupling_size_MHz": 20.1, "highest_NQR_line_MHz": 10.1}}}, "ground_state": {"method": "r²SCAN+U+rVV10", "program": "dft", "energy_above_hull_meV_per_atom": 85, "magnetic_order": "antiferromagnetic", "kind_of_order_is_decided_in_this_method": false}, "notes_on_the_results": {"notes": ["By Löwdin's projections, Cl's p orbital along the axis of Vzz holds 1.72 electrons, and the two across it 1.88 each on average. These counts move charge from anions to cations, so they compare only between sites with like neighbours, and to about 0.03 electron. In our tests an imbalance of under 0.2 electron followed the gradient poorly.", "Where the asymmetry is near 1, Vzz's sign and axis say little.", "The remaining notes are on the crystal's structure and ground state.", "The crystal's relaxation began in space group P-3 with 11 atoms in the primitive cell, and didn't keep that symmetry.", "Against the structure on which the magnetic orders were first compared, the lowest one's relaxation strains the crystal by up to 6.1% and shifts atoms by up to 0.15 Å.", "The electrons with a U may settle in several states, and this is the lowest that a search found in this cell."]}, "run_times": {"this_property": ["r²SCAN+U+rVV10 single point with electric field gradients (22 atoms, 144 k-points, spin-polarised): 3.7 min on 16 vCPUs (Intel Xeon).", "r²SCAN+U+rVV10 single point (22 atoms, 144 k-points, spin-polarised): 3.8 min on 16 vCPUs (Intel Xeon).", "Together these used 2.0 vCPU-hours."]}}